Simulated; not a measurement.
{"formula": "YCu3Mn4O12", "space_group": "Im-3", "property": "electric field gradients and quadrupole couplings", "method": {"name": "r²SCAN+U (U = 1.7 eV on Mn)", "program": "dft", "known_error": "In our tests on 74 crystals, none a known magnet or with a U, 83 quadrupole couplings lay typically 10% from the measured ones, but small ones can be far off, and in four salts with nearly degenerate d orbitals Fe's Mössbauer splittings were mostly 1.6 to 3 times too large."}, "notes": ["The gradients are for atoms at rest. Vzz is the tensor's principal value of largest size. A coupling is the size of eQVzz/h, for the isotope's tabulated quadrupole moment Q (Stone, IAEA, INDC(NDS)-0833, 2021).", "The gradients are those of the magnetic state, whose order, uneven filling of the orbitals or slight distortion can give a site a gradient or an asymmetry that the structure's symmetry forbids. Where it makes a site's atoms differ, the largest is given. An NQR line leaves out the hyperfine field of that order, which would split it.", "The remaining notes are on the crystal's structure and ground state.", "r²SCAN binds monovalent Cu in oxides too weakly against divalent Cu and the metal, by about 0.1 eV for each Cu atom in our test against measurement. So it makes Cu₂O unstable against CuO and Cu, though the real one is stable.", "r²SCAN+U can choose the wrong magnetic order, or give one to a crystal that really has none."], "caution": "Some of these results are doubtful; see the notes after them.", "structure": {"cell": {"a": 7.256}, "sites": [["Y", "2a", 0, 0, 0], ["Cu", "6b", 0, 0.5, 0.5], ["Mn", "8c", 0.25, 0.25, 0.25], ["O", "24g", 0, 0.1772, 0.298]], "relaxed_in": "r²SCAN+U (U = 1.7 eV on Mn)", "starting_structure": "a measured one from the Crystallography Open Database"}, "values": {"sites": {"Y": {"Vzz_1e21_V_per_m2": 0.0}, "Cu": {"Vzz_1e21_V_per_m2": -6.64, "asymmetry": 0.29, "Vzz_axis": "along ⟨100⟩", "isotope": "63Cu", "quadrupole_coupling_size_MHz": 35.3, "highest_NQR_line_MHz": 17.9}, "Mn": {"Vzz_1e21_V_per_m2": -1.23, "asymmetry": 0.0, "isotope": "55Mn", "quadrupole_coupling_size_MHz": 9.78, "highest_NQR_line_MHz": 2.93}, "O": {"Vzz_1e21_V_per_m2": -8.13, "asymmetry": 0.8, "isotope": "17O", "quadrupole_coupling_size_MHz": 5.03, "highest_NQR_line_MHz": 1.37}}}, "ground_state": {"method": "r²SCAN+U", "program": "dft", "energy_above_hull_meV_per_atom": 11, "magnetic_order": "ferrimagnetic"}, "notes_on_the_results": {"notes": ["By Löwdin's projections, Cu's d orbitals hold 9.30 electrons, and dxy + dx²−y² − (dxz + dyz)/2 − dz² is −0.56, with z along the axis of Vzz. These counts move charge from anions to cations, so they compare only between sites with like neighbours, and to about 0.03 electron. A positive imbalance makes Vzz more positive, but uneven p orbitals, which aren't counted, often outweigh it.", "At Mn and O, a coarser mesh of k-points may change the gradient by up to a quarter, or by 0.04 × 10²¹ V/m² where it is small.", "Where the asymmetry is near 1, Vzz's sign and axis say little.", "The remaining notes are on the crystal's structure and ground state.", "The electrons with a U may settle in several states, and this is the lowest that a search found in this cell.", "The crystal comes out as a metal with its U, which suits insulators: a U favours moments, and an order of charges or orbitals that would open a gap can be missed."]}, "run_times": {"this_property": ["r²SCAN+U single point with electric field gradients, 2 runs (20 atoms, spin-polarised): 23 s (8×8×8 k-mesh) and 35 s (10×10×10 k-mesh) on 16 vCPUs (AMD EPYC).", "r²SCAN+U single point (20 atoms, 8×8×8 k-mesh, spin-polarised): 26 s on 16 vCPUs (AMD EPYC).", "Together these used 22 vCPU-minutes."]}}